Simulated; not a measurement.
{"material": "amorphous SiO₂/largely crystalline HfO₂ with an oxide layer of 75% Gd and 25% Th", "family": "dipole layers between amorphous silica and largely crystalline hafnia", "design": {"dopant": "Gd", "codopant": "Th", "share": 25}, "added_cations_1e14_per_cm2": {"Gd": 5.44, "Th": 1.81}, "method": "Learned potentials made this structure. NEP89 quenched the two films, and PET-MAD relaxed them, and then, with every mass set to 25 u, melted the middle of the stack at 5000 K, held it at 3200 K for 4.5 ps, cooled it to 1400 K in 9 ps and then to 100 K, and relaxed it. r²SCAN in VASP at 420 eV (PAW, Γ point, dipole correction) then relaxed it for up to 12 steps, towards 0.12 eV/Å. Atoms tagged 0 stayed where the potentials put them, and those tagged 2 moved as one body. A threshold shift is the vacuum step of a blank, which is the same stack with a layer of HfO₂, less this stack's. The learned potential is poor for open 4f shells, so it melted Y in place of Gd, and only the DFT relaxation tells the two apart. There Gd is trivalent, with its 4f electrons held in the core, so their levels are left out of the gap. Our DFT code has no PAW file of Eu, Gd or Yb with 4f in the core, so VASP calculated these cells. The undoped ones are our DFT code's.", "check_against_measurements": "This method missed its check: for six elements, differences between mean shifts were 0.32 V off, where 0.25 was allowed and predicting no change gives 0.44. That supports a large change's direction, and not its size. The other quantities are unchecked. Measured with Gd alone, in other stacks: about −0.35 V from a cap of unknown dose, though +0.11 V without the gate's silicon overlayer (Caraveo-Frescas et al., Applied Physics Letters, 2012). No measured shift was compared for Th.", "limits": "There is no silicon channel, gate metal or fixed charge, and the layer was put at the interface by hand. The potentials have no explicit long-range electrostatics. PET-MAD's energies favour large dipoles more than r²SCAN's do, so it probably exaggerates differences between layers. The slab's free faces can set its gap. The melt's height is fixed by an assumed volume for each oxide, which the added thickness mostly repeats.", "note": "This is one small glass. Its step scatters from glass to glass by 0.6 to 1.2 V, depending on the layer, so only the mean of many is a prediction. A state's shares are of its weight inside VASP's PAW spheres, and another division would give other shares.", "zero_of_the_shifts": "The blank only adds HfO₂ to HfO₂, which should shift nothing, yet its vacuum step lies 0.26 ± 0.05 V from that of the stack with no layer, for an unknown cause. So the zero of these shifts is unsure by about that much, and those from the blank were mostly more negative than the measured ones.", "threshold_shift_of_all_cells_V": {"mean": -0.355, "standard_error": 0.073, "cells": 128, "mean_from_the_stack_with_no_layer": -0.09}, "r2SCAN": {"vacuum_step_hafnia_less_silica_eV": -3.07, "slab_gap_eV": 0.202, "highest_filled_state_shares": {"O": 0.99, "Si": 0.01, "Hf": 0.0, "Gd": 0.0, "Th": 0.0}, "lowest_empty_state_shares": {"O": 0.14, "Si": 0.0, "Hf": 0.84, "Gd": 0.01, "Th": 0.01}, "threshold_shift_V": 0.685, "largest_force_left_eV_per_angstrom": 0.149, "dopants": {"Gd": {"effective_coordination_number": 5.43, "oxygen_bond_angstrom": 2.301, "share_of_its_oxygens_on_Si": 0.33, "share_of_its_oxygens_on_Hf": 0.52}, "Th": {"effective_coordination_number": 4.5, "oxygen_bond_angstrom": 2.281, "share_of_its_oxygens_on_Si": 0.38, "share_of_its_oxygens_on_Hf": 0.38}}, "Si_O_Si_bridges": 42, "oxygens_on_one_Si": 12, "O_O_bonds": 0}, "structure_from_the_learned_potentials": {"cell_angstrom": [10.5, 10.5, 29.0], "elements": "O Si Si Si O O O Si O O O Si Si O Si O Si Si Si O Si O O Si O O O Si Si O O O O O Si O O Si O O Si O O O O Si O O Si O O O O Si O Si O O O Si Si O O Si O O O O O O O O Hf O O Hf O O O O Hf O O Hf Hf O Hf O O O Hf O Hf O O O O O Hf O Hf O O O Hf O O Hf O O Hf Hf O O Hf O O O O Hf Hf O O O O Hf O Hf O O Hf O O O Hf O O O Hf O Hf O O Hf O Gd O O O O O O Gd Gd Th O O O Th O Gd Gd O Gd O", "tags": "111000111110010001101110010110011100010110000011001010110000011100100001212122111212211222111112212121112212111121222211221111222212112222221121111111111111111111111", "positions_angstrom": [[4.423, 6.894, 12.623], [4.105, 3.969, 11.342], [6.478, 7.212, 9.066], [1.159, 3.825, 5.87], [6.919, 7.622, 5.886], [6.469, 1.469, 6.107], [10.292, 4.234, 9.832], [9.476, 3.617, 11.068], [0.999, 8.762, 12.749], [7.254, 0.24, 10.932], [7.996, 9.964, 13.366], [8.874, 3.632, 6.195], [10.361, 4.846, 8.37], [5.614, 4.632, 11.682], [3.841, 4.795, 5.674], [1.033, 4.197, 7.456], [7.846, 0.888, 6.784], [8.247, 1.007, 9.9], [6.73, 10.346, 12.431], [4.77, 3.497, 5.275], [7.04, 5.423, 11.442], [9.787, 0.605, 10.016], [3.047, 0.128, 12.828], [8.081, 8.376, 6.769], [1.217, 0.791, 8.107], [8.447, 4.672, 11.762], [1.856, 8.238, 7.287], [4.233, 7.436, 16.247], [0.576, 10.443, 9.314], [8.982, 2.022, 6.489], [10.392, 9.069, 8.739], [8.395, 2.534, 10.508], [2.756, 4.661, 11.948], [7.161, 6.521, 12.671], [2.26, 1.358, 7.004], [3.602, 4.779, 7.273], [3.718, 9.927, 8.497], [1.334, 4.54, 12.785], [2.317, 4.683, 5.081], [0.194, 3.456, 12.166], [4.142, 1.348, 13.035], [7.567, 8.204, 8.329], [1.594, 2.268, 5.855], [10.159, 4.002, 5.244], [4.715, 6.122, 5.352], [6.066, 3.047, 6.158], [5.695, 9.112, 12.333], [5.466, 7.783, 10.176], [0.318, 7.854, 7.763], [0.245, 6.421, 8.536], [1.526, 10.332, 10.611], [8.157, 9.908, 6.228], [4.046, 2.45, 11.866], [4.162, 3.597, 8.215], [0.58, 5.976, 12.962], [4.704, 8.098, 11.559], [7.372, 3.883, 5.633], [3.384, 2.216, 7.816], [7.768, 0.681, 8.37], [3.17, 9.232, 7.121], [5.41, 7.195, 6.362], [4.024, 4.008, 9.749], [7.26, 6.056, 9.959], [2.133, 9.575, 11.89], [5.585, 6.609, 7.877], [2.811, 0.039, 6.227], [5.748, 0.993, 13.087], [9.612, 7.793, 6.642], [8.996, 4.578, 7.518], [4.389, 8.449, 6.43], [5.712, 3.369, 7.73], [3.23, 8.597, 11.239], [4.333, 0.071, 23.49], [4.506, 7.454, 17.851], [5.805, 0.072, 22.105], [3.365, 0.095, 19.769], [3.04, 8.829, 23.862], [8.325, 7.071, 21.911], [9.639, 8.785, 19.895], [7.363, 7.458, 18.055], [0.659, 1.808, 18.577], [8.328, 3.572, 21.912], [0.887, 10.078, 15.264], [4.333, 3.572, 23.493], [6.917, 5.325, 22.397], [4.484, 8.814, 20.05], [0.981, 5.348, 18.285], [5.8, 7.073, 22.103], [0.234, 1.822, 23.913], [0.233, 8.823, 23.916], [5.986, 1.595, 18.202], [1.891, 7.201, 18.343], [8.394, 3.422, 19.66], [7.137, 1.81, 20.192], [1.876, 5.3, 20.237], [3.079, 0.073, 21.904], [5.481, 8.821, 23.918], [1.961, 8.912, 20.263], [9.585, 3.572, 23.493], [3.176, 8.616, 15.834], [1.666, 5.326, 22.391], [1.964, 1.844, 20.144], [4.985, 2.691, 16.861], [9.384, 7.731, 14.601], [1.67, 1.824, 22.39], [0.549, 7.075, 22.1], [9.676, 1.824, 20.049], [6.92, 1.822, 22.398], [4.472, 1.954, 19.613], [9.721, 6.258, 18.715], [5.926, 8.827, 18.608], [5.602, 6.23, 14.006], [5.805, 3.573, 22.106], [7.537, 5.237, 20.21], [1.669, 8.824, 22.388], [0.554, 0.074, 22.099], [0.231, 5.324, 23.916], [5.478, 5.323, 23.919], [10.316, 8.31, 16.878], [3.464, 3.764, 19.827], [9.583, 7.073, 23.493], [8.331, 0.066, 21.912], [4.475, 5.426, 19.86], [9.088, 1.981, 15.042], [7.218, 10.395, 18.391], [8.587, 0.092, 19.83], [3.077, 3.574, 21.909], [9.588, 0.07, 23.492], [8.291, 5.325, 23.866], [8.294, 1.824, 23.868], [0.626, 8.901, 18.574], [3.037, 5.328, 23.862], [7.11, 8.771, 20.309], [7.448, 3.058, 17.941], [6.918, 8.823, 22.396], [3.073, 7.082, 21.907], [0.552, 3.575, 22.1], [3.041, 1.825, 23.861], [4.33, 7.074, 23.491], [5.481, 1.822, 23.919], [3.344, 7.092, 19.79], [1.984, 0.011, 18.231], [8.291, 8.822, 23.869], [8.317, 7.076, 19.818], [5.707, 7.559, 15.503], [10.406, 3.617, 15.536], [4.638, 10.406, 18.017], [8.449, 4.696, 15.627], [5.475, 4.375, 14.616], [2.61, 4.076, 18.014], [10.216, 3.644, 18.366], [3.718, 1.896, 14.502], [7.016, 3.029, 15.622], [9.56, 7.493, 12.586], [8.816, 10.408, 15.506], [1.696, 3.949, 14.257], [6.961, 0.866, 16.131], [3.618, 6.106, 15.549], [2.721, 0.389, 15.966], [9.94, 0.215, 18.141], [3.526, 3.876, 15.746], [8.858, 6.598, 16.528], [1.359, 2.154, 16.622], [1.123, 7.787, 15.078], [0.543, 5.671, 16.334]]}, "structure_after_r2SCAN": {"cell_angstrom": [10.5, 10.5, 29.0], "elements": "O Si Si Si O O O Si O O O Si Si O Si O Si Si Si O Si O O Si O O O Si Si O O O O O Si O O Si O O Si O O O O Si O O Si O O O O Si O Si O O O Si Si O O Si O O O O O O O O Hf O O Hf O O O O Hf O O Hf Hf O Hf O O O Hf O Hf O O O O O Hf O Hf O O O Hf O O Hf O O Hf Hf O O Hf O O O O Hf Hf O O O O Hf O Hf O O Hf O O O Hf O O O Hf O Hf O O Hf O Gd O O O O O O Gd Gd Th O O O Th O Gd Gd O Gd O", "tags": "111000111110010001101110010110011100010110000011001010110000011100100001212122111212211222111112212121112212111121222211221111222212112222221121111111111111111111111", "positions_angstrom": [[4.399, 6.944, 12.575], [4.125, 4.074, 11.298], [6.494, 7.208, 9.035], [1.159, 3.825, 5.87], [6.919, 7.622, 5.886], [6.469, 1.469, 6.107], [10.29, 4.23, 9.837], [9.47, 3.614, 11.065], [1.102, 8.774, 12.709], [7.298, 0.176, 10.898], [8.041, 9.93, 13.329], [8.874, 3.632, 6.195], [10.361, 4.846, 8.37], [5.626, 4.735, 11.659], [3.841, 4.795, 5.674], [1.033, 4.197, 7.456], [7.846, 0.888, 6.784], [8.269, 0.989, 9.88], [6.78, 10.329, 12.392], [4.77, 3.497, 5.275], [7.075, 5.465, 11.376], [9.803, 0.593, 10.009], [3.067, 0.241, 12.857], [8.081, 8.376, 6.769], [1.217, 0.791, 8.107], [8.43, 4.661, 11.755], [1.856, 8.238, 7.287], [4.322, 7.584, 16.098], [0.604, 10.443, 9.298], [8.982, 2.022, 6.489], [10.392, 9.069, 8.739], [8.404, 2.504, 10.54], [2.742, 4.777, 11.805], [7.216, 6.614, 12.566], [2.26, 1.358, 7.004], [3.602, 4.779, 7.273], [3.718, 9.927, 8.497], [1.378, 4.62, 12.693], [2.317, 4.683, 5.081], [0.186, 3.521, 12.194], [4.234, 1.438, 12.981], [7.567, 8.204, 8.329], [1.594, 2.268, 5.855], [10.159, 4.002, 5.244], [4.715, 6.122, 5.352], [6.066, 3.047, 6.158], [5.725, 9.109, 12.361], [5.54, 7.768, 10.198], [0.318, 7.854, 7.763], [0.245, 6.421, 8.536], [1.519, 10.415, 10.635], [8.157, 9.908, 6.228], [4.074, 2.57, 11.869], [4.162, 3.597, 8.215], [0.61, 6.042, 12.959], [4.735, 8.144, 11.516], [7.372, 3.883, 5.633], [3.384, 2.216, 7.816], [7.768, 0.681, 8.37], [3.17, 9.232, 7.121], [5.41, 7.195, 6.362], [4.067, 4.065, 9.724], [7.315, 6.049, 9.892], [2.186, 9.658, 11.859], [5.585, 6.609, 7.877], [2.811, 0.039, 6.227], [5.821, 1.033, 12.982], [9.612, 7.793, 6.642], [8.996, 4.578, 7.518], [4.389, 8.449, 6.43], [5.712, 3.369, 7.73], [3.305, 8.733, 11.209], [4.589, 0.137, 23.287], [4.649, 7.585, 17.691], [6.061, 0.138, 21.902], [3.605, 0.176, 19.56], [3.296, 8.894, 23.659], [8.581, 7.136, 21.707], [9.846, 8.831, 19.677], [7.519, 7.497, 17.903], [0.866, 1.899, 18.428], [8.584, 3.637, 21.708], [0.753, 10.143, 15.038], [4.589, 3.637, 23.289], [7.173, 5.39, 22.193], [4.698, 8.871, 19.893], [1.149, 5.4, 18.137], [6.056, 7.138, 21.899], [0.49, 1.887, 23.71], [0.489, 8.888, 23.712], [6.216, 1.653, 17.948], [2.074, 7.237, 18.18], [8.604, 3.473, 19.46], [7.371, 1.834, 19.99], [2.102, 5.368, 20.061], [3.336, 0.138, 21.701], [5.737, 8.886, 23.715], [2.178, 8.984, 20.064], [9.841, 3.637, 23.29], [3.239, 8.744, 15.682], [1.922, 5.392, 22.188], [2.184, 1.911, 19.979], [5.201, 2.932, 16.817], [9.444, 7.791, 14.525], [1.926, 1.889, 22.186], [0.805, 7.14, 21.897], [9.892, 1.872, 19.867], [7.176, 1.887, 22.195], [4.68, 2.015, 19.434], [9.9, 6.271, 18.587], [6.125, 8.902, 18.45], [5.672, 6.351, 13.881], [6.061, 3.638, 21.902], [7.745, 5.297, 20.043], [1.925, 8.89, 22.185], [0.81, 0.139, 21.896], [0.487, 5.389, 23.712], [5.734, 5.389, 23.715], [10.536, 8.3, 16.757], [3.682, 3.802, 19.625], [9.839, 7.138, 23.289], [8.587, 0.131, 21.709], [4.659, 5.485, 19.595], [9.112, 1.971, 14.858], [7.51, 10.392, 18.133], [8.805, 0.144, 19.621], [3.334, 3.64, 21.705], [9.844, 0.135, 23.288], [8.547, 5.39, 23.663], [8.55, 1.89, 23.664], [0.857, 8.977, 18.395], [3.294, 5.394, 23.658], [7.332, 8.863, 20.126], [7.716, 3.084, 17.751], [7.174, 8.888, 22.192], [3.329, 7.147, 21.703], [0.808, 3.64, 21.897], [3.297, 1.89, 23.658], [4.586, 7.139, 23.288], [5.737, 1.887, 23.715], [3.55, 7.156, 19.589], [2.213, 0.112, 18.029], [8.547, 8.887, 23.665], [8.507, 7.139, 19.634], [5.784, 7.711, 15.35], [10.466, 3.625, 15.281], [4.901, 10.476, 17.912], [8.539, 4.754, 15.386], [5.523, 4.516, 14.486], [2.692, 4.022, 17.885], [10.398, 3.716, 18.265], [3.913, 1.978, 14.48], [7.07, 3.09, 15.35], [9.563, 7.625, 12.484], [8.902, 10.426, 15.457], [1.844, 3.992, 14.116], [6.944, 0.972, 16.024], [3.657, 6.262, 15.428], [2.604, 0.452, 15.642], [10.186, 0.278, 17.984], [3.628, 3.993, 15.664], [8.99, 6.607, 16.396], [1.403, 2.205, 16.425], [1.263, 7.68, 14.897], [0.684, 5.666, 16.195]]}, "run_times": ["melt and quench of 2 cells with the learned potential PET-MAD, 64 runs (165 atoms): 2,091 to 6,829 s each on 4 vCPUs (AMD EPYC, Intel Xeon).", "r²SCAN relaxation in VASP, 128 runs (165 atoms): 1,042 to 4,880 s each on 16 vCPUs (AMD EPYC, Intel Xeon).", "HSE06 single point in VASP, 4 runs (165 atoms): 1,781 to 2,546 s each on 16 vCPUs (AMD EPYC)."]}